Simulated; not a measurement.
{"formula": "Y2PI2", "space_group": "P-3m1", "property": "electric field gradients and quadrupole couplings", "method": {"name": "r²SCAN+rVV10", "program": "dft", "known_error": "In our tests on 74 crystals, 83 quadrupole couplings of various elements lay typically 10% from the measured ones, and within 25% four times in five, though small ones can be far off."}, "notes": ["The gradients are for atoms at rest. Vzz is the tensor's principal value of largest size. A coupling is the size of eQVzz/h, for the isotope's tabulated quadrupole moment Q (Stone, IAEA, INDC(NDS)-0833, 2021).", "Spin–orbit coupling is left out, which can move the gradients at and beside I. In our tests it moved some heavy elements' by next to nothing, and Bi's in Bi₂Se₃ by over half."], "caution": "Some of these results are doubtful; see the notes after them.", "structure": {"cell": {"a": 4.089, "c": 10.541}, "sites": [["Y", "2d", "1/3", "2/3", 0.1409], ["P", "1a", 0, 0, 0], ["I", "2d", "1/3", "2/3", 0.6654]], "relaxed_in": "r²SCAN+rVV10", "starting_structure": "a calculated one from the Alexandria database"}, "values": {"sites": {"Y": {"Vzz_1e21_V_per_m2": -0.15, "asymmetry": 0.0}, "P": {"Vzz_1e21_V_per_m2": 0.25, "asymmetry": 0.0}, "I": {"Vzz_1e21_V_per_m2": 5.21, "asymmetry": 0.0, "Vzz_axis": "along c", "isotope": "127I", "quadrupole_coupling_size_MHz": 86.8, "highest_NQR_line_MHz": 26.0}}}, "ground_state": {"method": "r²SCAN+rVV10", "program": "dft", "energy_above_hull_meV_per_atom": 0, "magnetic_order": "none"}, "notes_on_the_results": {"notes": ["By Löwdin's projections, I's p orbital along the axis of Vzz holds 1.75 electrons, and the two across it 1.76 each on average. These counts move charge from anions to cations, so they compare only between sites with like neighbours, and to about 0.03 electron. In our tests an imbalance of under 0.2 electron followed the gradient poorly.", "At Y and P, a coarser mesh of k-points may change the gradient by up to a quarter, or by 0.04 × 10²¹ V/m² where it is small."]}, "run_times": {"this_property": ["r²SCAN+rVV10 single point with electric field gradients, 2 runs (5 atoms): 8 s (1,458 k-points) and 18 s (3,087 k-points) on 16 vCPUs (Intel Xeon).", "r²SCAN+rVV10 single point (5 atoms, 576 k-points): 18 s on 4 vCPUs (Intel Xeon).", "Together these used 8.1 vCPU-minutes."]}}